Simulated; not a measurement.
{"formula": "CuCo2F6", "space_group": "P4_2/mnm", "property": "effective masses", "method": {"name": "r²SCAN+U without spin–orbit coupling or phonons, as the bare bands' conductivity masses, averaged over each edge's carriers at 300 K", "program": "The DFT code and BoltzTraP2 26.3.1"}, "notes": ["A carrier's mass is the harmonic mean over directions.", "The distance to the next band is the least at one k-point, among the states within 0.1 eV of the edge.", "The moments are held in their order, which a real crystal may have lost at 300 K. Another order, even of nearly the same energy, can halve or double a heavy mass.", "Values are capped at 50 mₑ. A heavier mass is only rough, and the interpolation's noise can make it far too light.", "These masses can depend strongly on the U, and with the same U two codes differed by a quarter in one of our tests. Real carriers in such a crystal may hop as small polarons, which are left out.", "The remaining notes are on the crystal's structure and ground state.", "r²SCAN+U can choose the wrong magnetic order, or give one to a crystal that really has none."], "caution": "Some of these results are doubtful; see the notes after them.", "values": {"electron_mass_mₑ": 4.3, "electron_masses_by_direction_mₑ": {"in the ab plane": 2.9, "along c": "over 50"}, "electron_density_of_states_mass_mₑ": 6.4, "effective_density_of_conduction_states_at_300_K_per_cm3": 4e+20, "conduction_bottom_at": "M", "distance_to_the_next_conduction_band_of_its_spin_eV": 2.46, "hole_mass_mₑ": 23, "hole_masses_by_direction_mₑ": {"in the ab plane": 16, "along c": "over 50"}, "hole_density_of_states_mass_mₑ": 21, "effective_density_of_valence_states_at_300_K_per_cm3": 2.4e+21, "valence_top_at": "X", "distance_to_the_next_valence_band_of_its_spin_eV": 0.14}, "structure": {"cell": {"a": 4.616, "c": 9.682}, "sites": [["Cu", "2a", 0, 0, 0], ["Co", "4e", 0, 0, 0.3332], ["F", "4f", 0.2948, 0.2948, 0], ["F", "8j", 0.3031, 0.3031, 0.3315]], "relaxed_in": "r²SCAN+U (U = 2.3 eV on Co)", "starting_structure": "a calculated one from the Alexandria database"}, "ground_state": {"method": "r²SCAN+U", "program": "dft", "energy_above_hull_meV_per_atom": 15, "magnetic_order": "antiferromagnetic"}, "notes_on_the_results": {"notes": ["Electrons, whose edge lies at M: 2.86 mₑ in the ab plane and 6400 along c, with a harmonic mean of 4.29. Their density-of-states mass, with all bands and valleys, is 6.38 mₑ. At the edge's own wavevector, the next band of its spin lies 2.56 eV higher. Among the states within 0.1 eV of the edge, that vertical distance falls to about 2.46 eV.", "Holes, whose edge lies at X: 15.7 mₑ in the ab plane and 440 along c, with a harmonic mean of 23.2. Their density-of-states mass, with all bands and valleys, is 20.7 mₑ. At the edge's own wavevector, the next band of its spin lies 0.46 eV lower. Among the states within 0.1 eV of the edge, that vertical distance falls to about 0.14 eV.", "HSE06 puts the valence top at Γ, so the holes' masses may differ from these.", "The gap of these bands, 0.92 eV, is well under HSE06's, 3.11, but HSE06 can overstate the gaps of such compounds, so either may be the nearer.", "The remaining notes are on the crystal's structure and ground state.", "The crystal has moments on Cu, which has no U, and in our tests on such compounds the gap in r²SCAN+U was typically a third of HSE06's."], "on_the_method": {"known_error": "We have no test on magnets or on bands as narrow as its electrons' and holes', whose masses depend strongly on the functional and the U, and whose real carriers often hop as small polarons."}}, "run_times": {"this_property": ["r²SCAN+U single point with band energies, 4 runs (18 atoms, 192 k-points, spin-polarised): from 20 s (bands at 64 k-points) to 55 s (bands at 320 k-points) on 16 vCPUs (AMD EPYC), summing to 2.5 min.", "BoltzTraP2, band interpolation and Boltzmann transport (18 atoms, 8 bands, 246 irreducible k-points): 6 s on 4 vCPUs (AMD EPYC).", "Together these used 40 vCPU-minutes."]}}